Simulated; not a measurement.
{"formula": "MnHfSnO6", "space_group": "P4_2nm", "property": "dielectric response", "method": {"name": "r²SCAN+U (U = 1.7 eV on Mn) finite displacements for the vibrations and the Born charges, by forces and Berry phases, and HSE06 perturbation theory for the electronic permittivity, at 0 K, in its magnetic order", "program": "dft", "known_error": "In our tests of this method on magnetic insulators in which HSE06 gave a value, most of them with a U, the electronic permittivity was typically 5% from the measured one (12 crystals, whose mean errors reached 10%), and the static one typically 7% (15, many measured at room temperature, whose mean errors reached 21%)."}, "notes": ["Perturbation theory here doesn't take r²SCAN with spin, so the electronic permittivity is HSE06's, on the same structure.", "The indices and the reflectance, at normal incidence, hold well below the gap and above the vibrations, and the polarisability is by Clausius and Mossotti's relation. A single permittivity is a mean over directions, and the single index and the reflectance follow from the mean electronic permittivity. The principal indices are listed lowest first, and the birefringence is their spread.", "Tensors have x along a and y in the plane of a and b, and a Born tensor is that of the atom at its site's listed position, with a row for each direction of the field. An element's sites are numbered in the structure's order.", "The listed frequencies are harmonic, at Γ and transverse, with each degenerate set given once. Stability away from Γ wasn't calculated.", "The static permittivity is for a cell that keeps its shape, so it leaves out any part from a piezoelectric strain.", "The values leave out spin–orbit coupling.", "The remaining notes are on the crystal's structure and ground state.", "In our tests on oxides, the gap in r²SCAN with a U missed measured ones by 0.5 eV on average, and was about as often too wide as too narrow.", "r²SCAN+U can choose the wrong magnetic order, or give one to a crystal that really has none."], "values": {"static_permittivity": 17.9, "electronic_permittivity": 5.15, "ionic_permittivity": 12.8, "refractive_index": 2.27, "principal_refractive_indices": [2.223, 2.223, 2.358], "birefringence": 0.135, "reflectance_below_the_gap": 0.151, "electronic_polarisability_Å3_per_formula_unit": 14.1, "static_permittivity_tensor": [[18.4, 0, 0], [0, 18.4, 0], [0, 0, 17.0]], "electronic_permittivity_tensor": [[4.94, 0, 0], [0, 4.94, 0], [0, 0, 5.56]], "born_charges_e": [{"site": "Mn", "mean": 4.52, "tensor": [[4.31, -0.94, 0], [-0.94, 4.31, 0], [0, 0, 4.94]]}, {"site": "Hf", "mean": 5.78, "tensor": [[5.5, -0.66, 0], [-0.66, 5.5, 0], [0, 0, 6.34]]}, {"site": "Sn", "mean": 4.7, "tensor": [[4.6, -0.57, 0], [-0.57, 4.6, 0], [0, 0, 4.9]]}, {"site": "O1", "mean": -2.48, "tensor": [[-2.11, -0.93, -0.19], [-0.93, -2.11, -0.19], [-0.23, -0.23, -3.21]]}, {"site": "O2", "mean": -2.45, "tensor": [[-2.36, -1.12, 0.46], [-1.12, -2.36, 0.46], [0.48, 0.48, -2.63]]}, {"site": "O3", "mean": -2.57, "tensor": [[-2.73, -1.57, -0.26], [-1.57, -2.73, -0.26], [-0.27, -0.27, -2.25]]}], "infrared_active_frequencies_cm-1": [78, 143, 173, 229, 230, 266, 287, 335, 340, 357, 443, 447, 460, 502, 518, 528, 542, 565, 602, 643, 696, 759], "permittivity_that_each_adds": [0.11, 0.0, 1.27, 2.56, 0.43, 0.62, 0.26, 0.99, 0.23, 1.6, 2.36, 0.01, 0.34, 0.0, 0.87, 0.01, 0.7, 0.0, 0.41, 0.0, 0.0, 0.0], "other_optical_frequencies_cm-1": [123, 137, 192, 226, 259, 316, 334, 375, 403, 499, 567, 653, 655, 694, 787], "highest_polar_longitudinal_frequency_cm-1": 762}, "structure": {"cell": {"a": 4.677, "c": 9.297}, "sites": [["Mn", "2a", 0, 0, 0], ["Hf", "2a", 0, 0, 0.3328], ["Sn", "2a", 0, 0, 0.6656], ["O", "4c", 0.1894, 0.1894, 0.1562], ["O", "4c", 0.1868, 0.1868, 0.8428], ["O", "4c", 0.2096, 0.2096, 0.4996]], "relaxed_in": "r²SCAN+U (U = 1.7 eV on Mn)", "starting_structure": "a calculated one from the Alexandria database"}, "ground_state": {"method": "r²SCAN+U", "program": "dft", "energy_above_hull_meV_per_atom": 72, "magnetic_order": "antiferromagnetic"}, "notes_on_the_results": {"notes": ["Of the 12.8 that the ions add to the mean permittivity, 2.56 comes from the vibration at 229 cm⁻¹ (kinetic energy 52% O and 36% Sn), 2.36 from that at 443 cm⁻¹ (50% Mn and 49% O) and 1.60 from that at 357 cm⁻¹ (69% Mn and 24% O). The lowest vibration that adds 0.1 or more is at 78 cm⁻¹ (74% Hf and 20% Sn), and adds 0.11. The polar vibrations' mean frequency, weighted by what each adds and taken over inverse squares, is 271 cm⁻¹.", "The lowest optical vibration's kinetic energy is 74% Hf and 20% Sn, and the highest one's 99% O.", "For comparison, the crystal was relaxed again and calculated wholly in PBEsol, with a U of 3.9 eV on Mn. Its volume there is 0.1% larger. Its gap on the k-mesh is then 1.09 eV. That gives a mean electronic permittivity of 6.35 and a static one of 19.0, with the lowest vibration at 73 cm⁻¹. That relaxation, and any run in PBEsol with phonons or Berry phases, count in this record's times, but not in its values."]}, "run_times": {"this_property": ["r²SCAN+U finite-difference Γ-point phonons with their ground state (36 atoms, 32 k-points, spin-polarised): 12 min on 16 vCPUs (Intel Xeon).", "r²SCAN+U single point with Berry-phase polarisation, 22 runs (36 atoms, 5×5×5 k-mesh, spin-polarised): 30 s to 5.6 min each on 16 vCPUs, summing to 50 min.", "HSE06 single point (36 atoms, 16 k-points, spin-polarised): 1.8 min on 16 vCPUs (Intel Xeon).", "HSE06 DFPT permittivity and Born charges with their ground state (36 atoms, 16 k-points, further k-points of its own for the field's response, spin-polarised): 26 min on 32 vCPUs (Intel Xeon).", "PBEsol+U single point (36 atoms, 32 k-points, spin-polarised): 32 s on 4 vCPUs (AMD EPYC).", "PBEsol+U single point (36 atoms, 100 k-points, spin-polarised): 21 s on 16 vCPUs (AMD EPYC).", "PBEsol+U relaxation (36 atoms, 32 k-points, spin-polarised, 5 steps): 16 s on 16 vCPUs (AMD EPYC).", "PBEsol+U single point with band energies, 2 runs (36 atoms, 100 k-points, spin-polarised): 16 s (bands at 3 k-points) and 42 s (bands at 39 k-points) on 16 vCPUs (AMD EPYC).", "PBEsol+U DFPT Γ-point phonons, permittivity and Born charges with their ground state (36 atoms, 75 k-points, further k-points of its own for the field's response, spin-polarised): 12 min on 16 vCPUs (Intel Xeon).", "Together these used 34 vCPU-hours."]}}